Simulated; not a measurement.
{"material": "amorphous Al₅₀Y₃₉Hf₁₁ oxide", "family": "amorphous high-κ oxides", "design": {"base": "Al", "second": "Hf", "second_percent": 11, "third": "Y", "third_percent": 39, "fourth": null, "fourth_percent": 0, "nitrogen": 0}, "nominal_atomic_percent": {"Al": 19.57, "Hf": 4.31, "O": 60.86, "Y": 15.26}, "method": "One cell of this glass, which learned potentials quenched from the melt and DFT then relaxed. One cell's values scatter about the glass's. Springs kept the hot anions from pairing. So fast a quench leaves more disorder than a real glass has, and the composition may really crystallise or unmix. VASP then calculated the cells in r²SCAN+rVV10 at one k-point, without spin. A cell counts as relaxed if no force is over 0.15 eV/Å. A learned potential proposes how the ions follow a strain or a field, and directions in which it slides are pinned. That can leave one cell's modulus a fifth too high. The moduli are Voigt's averages, an upper bound. Neighbours are counted within 1.32 times the cation's usual distance to its three nearest anions, and their means are over the cations. The mean bond length averages each kind of bond's median. The formation energy is from the elements' crystals and molecules, whose runs had their own cutoff and k-meshes, with no correction. The electrons' responses are plain r²SCAN's. The spectrum is of independent electrons on a finer mesh, with the empty bands raised by HSE06's shift. Tauc's line is fitted where α is 30,000 to 200,000 per cm, and no gap is given where it ends well below the cells' lowest transitions. The index is at 633 nm, from ε∞ in a finite field, with that spectrum's dispersion.", "check_against_measurements": {"summary": "Against measurements on dense films and bulk glasses of oxides and oxynitrides, this method's mean error, and its root-mean-square error in a change, were: density 1% low and 5% (45 cases); Young's modulus 18% low and 21% (29 cases); index 1% high and 3% (34 cases); dielectric constant κ 3% low and 37% (76 cases); Tauc gap 13% low and 23% (31 cases, and 1 with no value). Over amorphous materials of all sorts, they were 1% high and 2% for 50 bond lengths, and 1% high and 13% for 53 coordination numbers. No formation energy or thermal conductivity was compared.", "properties": {"density": {"bar": "met", "least_change_taken_as_resolved": "12%"}, "Young's modulus": {"bar": "missed, with an error in a change of 21% (23% among films), against a bar of 11% and 64% for predicting no change", "least_change_taken_as_resolved": "26%"}, "refractive index": {"bar": "missed, with an error in a change of 4.1% among films, against a bar of 3.5% and 19% for predicting no change", "least_change_taken_as_resolved": "7%"}, "dielectric constant κ": {"bar": "missed, with an error in a change of 37% (45% among films), against a bar of 15% and 90% for predicting no change", "least_change_taken_as_resolved": "57%"}, "Tauc gap": {"bar": "missed, with an error in a change of 23%, against a bar of 9% and 39% for predicting no change", "least_change_taken_as_resolved": "26%"}, "mean bond length": {"bar": "missed, with an error in a change of 2.7% among films, against a bar of 2% and 22% for predicting no change", "least_change_taken_as_resolved": "4%"}, "mean coordination number": {"bar": "missed, with an error in a change of 13% (15% among films), against a bar of 10% and 69% for predicting no change", "least_change_taken_as_resolved": "17%"}}}, "atoms_in_the_cell": {"Al": 19, "Hf": 4, "O": 59, "Y": 15}, "density_g_per_cm3": 4.788, "youngs_modulus_gpa": 118.83, "mean_coordination": 5.5, "mean_bond_length_angstrom": 2.093, "formation_energy_ev_per_atom": -3.534, "static_dielectric_constant": 15.366, "refractive_index": 1.85, "tauc_gap_ev": 5.729, "bulk_modulus_gpa": 97.362, "shear_modulus_gpa": 45.824, "electronic_dielectric_constant": 3.346, "hse06_gap_between_levels_at_gamma_ev": 5.386, "failures": [], "structure_from_the_learned_potential": {"cubic_cell_side_angstrom": 10.684, "positions_angstrom": {"Al": [[3.94, 7.418, 6.355], [9.444, 3.292, 7.265], [9.129, 6.28, 4.116], [4.519, 1.213, 3.489], [6.819, 0.004, 1.882], [9.474, 5.351, 9.658], [0.268, 8.06, 3.011], [7.508, 8.196, 3.078], [5.814, 2.554, 0.561], [7.495, 5.162, 1.245], [6.631, 2.359, 8.186], [8.557, 8.756, 0.131], [9.904, 0.312, 2.194], [0.713, 0.012, 10.366], [4.883, 7.415, 3.747], [5.965, 10.496, 9.956], [1.195, 8.185, 6.826], [10.358, 2.344, 4.393], [5.836, 7.723, 0.632]], "Hf": [[8.585, 7.045, 7.516], [3.407, 9.087, 8.821], [2.095, 5.733, 4.243], [1.239, 1.138, 7.151]], "O": [[5.009, 1.007, 5.146], [8.994, 7.119, 9.701], [6.2, 5.981, 0.27], [5.856, 3.887, 4.312], [0.523, 5.405, 10.049], [8.542, 10.195, 1.421], [6.184, 3.248, 6.747], [9.195, 1.199, 3.581], [0.453, 1.002, 1.118], [8.594, 6.064, 5.727], [0.221, 3.263, 3.022], [4.743, 8.595, 7.438], [5.631, 9.621, 0.994], [0.991, 1.248, 5.002], [9.194, 3.099, 5.504], [2.258, 7.03, 5.945], [9.465, 4.916, 7.982], [1.477, 1.065, 9.222], [9.99, 9.662, 9.948], [0.2, 9.859, 3.085], [4.306, 8.568, 4.94], [4.733, 7.469, 2.045], [6.71, 1.086, 0.275], [8.857, 4.552, 0.336], [6.923, 9.767, 3.54], [1.913, 9.354, 10.507], [8.505, 5.437, 2.724], [6.038, 1.403, 2.681], [6.257, 0.59, 8.249], [6.461, 3.795, 1.573], [9.123, 8.026, 3.718], [3.197, 4.344, 8.722], [0.441, 8.718, 5.319], [4.097, 5.918, 4.157], [3.585, 2.711, 3.673], [3.236, 0.205, 2.798], [0.483, 2.984, 7.466], [2.276, 7.431, 8.447], [4.458, 7.851, 10.107], [6.934, 6.045, 7.932], [2.173, 9.73, 7.069], [8.396, 2.281, 8.257], [3.177, 1.788, 7.211], [6.566, 7.077, 4.098], [7.286, 9.298, 9.684], [2.095, 4.378, 5.636], [8.02, 8.809, 6.775], [10.638, 7.421, 1.368], [7.539, 7.812, 1.352], [2.127, 8.069, 3.098], [0.184, 6.238, 3.758], [4.598, 5.865, 6.782], [10.626, 7.309, 7.665], [10.245, 0.054, 7.052], [5.673, 3.127, 9.498], [2.271, 4.77, 2.383], [4.187, 0.028, 9.759], [7.721, 0.556, 5.97], [3.993, 2.672, 0.902]], "Y": [[3.404, 9.13, 1.427], [5.09, 5.578, 9.014], [2.139, 9.825, 4.536], [2.032, 2.377, 2.209], [6.477, 5.37, 5.772], [7.21, 2.141, 4.625], [0.564, 7.639, 9.928], [8.479, 10.658, 8.223], [5.975, 9.952, 6.081], [1.447, 5.098, 7.755], [9.35, 9.974, 5.095], [4.608, 4.418, 2.558], [10.646, 5.126, 1.701], [4.057, 3.182, 5.844], [3.441, 2.243, 9.335]]}}, "structure_relaxed_by_dft": {"cubic_cell_side_angstrom": 10.671, "positions_angstrom": {"Al": [[3.935, 7.399, 6.351], [9.43, 3.29, 7.261], [9.109, 6.279, 4.117], [4.51, 1.207, 3.48], [6.813, 0.006, 1.875], [9.463, 5.331, 9.645], [0.259, 8.055, 3.025], [7.5, 8.2, 3.073], [5.813, 2.532, 0.582], [7.488, 5.147, 1.25], [6.622, 2.353, 8.183], [8.558, 8.736, 0.139], [9.894, 0.314, 2.189], [0.716, 0.009, 10.348], [4.885, 7.403, 3.744], [5.959, 10.468, 9.944], [1.192, 8.175, 6.818], [10.346, 2.358, 4.385], [5.833, 7.71, 0.627]], "Hf": [[8.568, 7.044, 7.522], [3.399, 9.084, 8.799], [2.091, 5.756, 4.219], [1.241, 1.149, 7.141]], "O": [[5.011, 1.008, 5.132], [8.983, 7.102, 9.692], [6.183, 5.962, 0.28], [5.842, 3.883, 4.307], [0.526, 5.394, 10.037], [8.534, 10.169, 1.429], [6.176, 3.247, 6.747], [9.185, 1.211, 3.57], [0.455, 0.995, 1.112], [8.583, 6.068, 5.729], [0.228, 3.265, 3.008], [4.746, 8.575, 7.426], [5.626, 9.599, 0.996], [0.98, 1.25, 5.0], [9.183, 3.106, 5.5], [2.256, 7.028, 5.933], [9.439, 4.915, 7.968], [1.482, 1.065, 9.209], [9.981, 9.648, 9.933], [0.21, 9.856, 3.083], [4.3, 8.552, 4.933], [4.731, 7.442, 2.042], [6.71, 1.069, 0.267], [8.848, 4.542, 0.34], [6.907, 9.771, 3.539], [1.915, 9.341, 10.478], [8.489, 5.437, 2.725], [6.017, 1.409, 2.649], [6.243, 0.585, 8.245], [6.462, 3.782, 1.582], [9.111, 8.025, 3.716], [3.189, 4.334, 8.721], [0.443, 8.704, 5.305], [4.097, 5.91, 4.156], [3.579, 2.709, 3.662], [3.229, 0.196, 2.791], [0.482, 2.986, 7.466], [2.282, 7.421, 8.425], [4.445, 7.846, 10.1], [6.91, 6.048, 7.925], [2.175, 9.72, 7.062], [8.387, 2.278, 8.255], [3.179, 1.791, 7.193], [6.566, 7.079, 4.101], [7.278, 9.267, 9.676], [2.079, 4.384, 5.611], [8.017, 8.807, 6.759], [10.613, 7.431, 1.368], [7.529, 7.799, 1.351], [2.122, 8.029, 3.11], [0.174, 6.234, 3.756], [4.574, 5.832, 6.77], [10.613, 7.3, 7.659], [10.25, 0.041, 7.062], [5.672, 3.115, 9.501], [2.272, 4.789, 2.363], [4.182, 0.022, 9.757], [7.724, 0.57, 5.98], [3.985, 2.669, 0.898]], "Y": [[3.398, 9.101, 1.422], [5.071, 5.569, 9.01], [2.142, 9.814, 4.532], [2.034, 2.37, 2.2], [6.474, 5.356, 5.772], [7.195, 2.14, 4.613], [0.564, 7.622, 9.914], [8.468, 10.647, 8.217], [5.976, 9.939, 6.061], [1.451, 5.103, 7.735], [9.348, 9.976, 5.097], [4.597, 4.426, 2.541], [10.632, 5.123, 1.695], [4.046, 3.207, 5.829], [3.451, 2.238, 9.32]]}}, "run_times": ["melt and quench on the learned potential PET-MAD-S 1.6 (with VASP's single points, to correct its pressure), 6 runs (97 to 100 atoms): 6,516 to 7,230 s each on 4 vCPUs (AMD EPYC).", "r²SCAN+rVV10 relaxation in VASP, 6 runs (97 to 100 atoms): 260 to 553 s each on 16 vCPUs (AMD EPYC, Intel Xeon).", "r²SCAN response to a field in VASP, 4 runs (97 to 100 atoms): 1,407 to 1,651 s each on 16 vCPUs (AMD EPYC).", "r²SCAN+rVV10 force constants in VASP, 4 runs (97 to 100 atoms): 539 to 787 s each on 16 vCPUs (AMD EPYC, Intel Xeon).", "r²SCAN+rVV10 elastic constants in VASP, 6 runs (97 to 100 atoms): 714 to 1,302 s each on 16 vCPUs (AMD EPYC, Intel Xeon).", "HSE06 levels in VASP, 4 runs (97 to 100 atoms): 163 to 250 s each on 16 vCPUs (AMD EPYC, Intel Xeon).", "r²SCAN optical spectrum in VASP, 4 runs (97 to 100 atoms): 579 to 1,053 s each on 16 vCPUs (AMD EPYC, Intel Xeon)."]}